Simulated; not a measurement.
{"formula": "Ba2DyNbO6", "space_group": "Fm-3m", "property": "refractive index and optical absorption", "method": {"name": "r²SCAN by independent particles, moved to HSE06's gap, without excitons, local fields, phonons or spin–orbit coupling", "program": "our DFT code"}, "notes": ["The 4f electrons of Dy are held in the core, so every transition from or to them is missing, and the real crystal can absorb light below these onsets.", "The onsets share the error of HSE06's gap. In our tests on 35 oxides of early transition metals to which it gave over 4 eV, HSE06's gap was always wider than the measured one, mostly an edge of absorption, by 1.0 eV on average.", "The remaining notes are on the crystal's structure and ground state.", "Dy is calculated as trivalent, with its 4f electrons held in the core, so their moment and levels are left out. Its PAW file is pslibrary's, regenerated with an added f projector that was set by agreement with VASP.", "The gap in r²SCAN is usually too narrow, but the 4f levels that are left out, above all Pr's and Tb's, can really lie inside a wide gap, and make the real one narrower still."], "structure": {"cell": {"a": 8.461}, "sites": [["Ba", "8c", 0.25, 0.25, 0.25], ["Dy", "4a", 0, 0, 0], ["Nb", "4b", 0.5, 0.5, 0.5], ["O", "24e", 0.2642, 0, 0]], "relaxed_in": "r²SCAN", "starting_structure": "a calculated one from the Materials Project"}, "values": {"refractive_index_at_long_wavelengths": 2.06, "electronic_permittivity": 4.23, "refractive_index_at_589_nm": 2.1, "abbe_number": 31, "onset_of_direct_absorption_at_1_per_μm_eV": 4.71, "onset_above_band_gap_eV": 0.22, "onset_of_direct_absorption_at_10_per_μm_eV": 4.9, "direct_absorption_at_589_nm_per_μm": 0, "efficiency_of_an_ideal_solar_cell_0.5_μm_thick_by_direct_absorption_percent": 0.0}, "ground_state": {"method": "r²SCAN", "program": "our DFT code", "energy_above_hull_meV_per_atom": 0, "magnetic_order_without_4f_moments": "none"}, "notes_on_the_results": {"notes": ["Every transition is moved up by 0.96 eV, which makes the least direct gap 4.49 eV, as in HSE06. That is also its band gap.", "The transition across r²SCAN's least direct gap, at Γ, is forbidden or nearly so: its Kane energy 2|p|²/m is under 0.01 eV. The first transition at that point whose mean Kane energy is 1 eV or more lies 0.22 eV higher.", "Up to 11 eV, the mean ε₂, smoothed, has peaks of 6.7 at 6.2 eV, 6.1 at 9.4 eV and 6.0 at 10.7 eV."], "on_the_method": {"known_error": "We have no test with 4f electrons held in the core, and in our tests on 54 other crystals with direct gaps over 1.2 eV, it missed the refractive index measured below the gap by 3% on average."}}, "run_times": {"this_property": ["Our DFT code, HSE06 single point (10 atoms, 4×4×4 k-mesh): 16 s on 16 vCPUs (AMD EPYC).", "Our DFT code, r²SCAN single point with independent-particle optics, 2 runs (10 atoms, 5×5×5 k-mesh): 6 s (1 k-point for the optics, 39 empty bands) and 73 s (53 empty bands) on 4 vCPUs (AMD EPYC).", "Together these used 9.5 vCPU-minutes."]}}